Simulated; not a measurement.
{"formula": "SrMnN2", "space_group": "P2_1/c", "property": "altermagnetism and spin splitting", "method": {"name": "r²SCAN", "program": "dft", "known_error": "Its classing of a given order agreed with a second analysis for all 137 antiferromagnets in our tests, so it is as sure as the calculated order and structure."}, "notes": ["In the calculated order, spins are opposed in all of the Mn–Mn pairs at 2.49 Å and in none at 3.21 Å. The real crystal's pattern can be another.", "The remaining notes are on the crystal's structure and ground state.", "r²SCAN can choose the wrong magnetic order, or give one to a crystal that really has none."], "caution": "The crystal's structure or ground state is in some doubt; see the notes after the results.", "values": {"is_altermagnet": false, "largest_spin_moment_within_a_sphere_μB": 1.9, "best_other_order_less_best_altermagnet_meV_per_magnetic_atom": -185}, "structure": {"cell": {"a": 6.028, "b": 7.492, "c": 5.522, "beta": 112.24}, "sites": [["Sr", "4e", 0.1597, 0.081, 0.3262], ["Mn", "4e", 0.3835, 0.6407, 0.4317], ["N", "4e", 0.2875, 0.0915, 0.9218], ["N", "4e", 0.2475, 0.712, 0.0885]], "relaxed_in": "r²SCAN", "starting_structure": "a calculated one from the Materials Project"}, "ground_state": {"method": "r²SCAN", "program": "dft", "energy_above_hull_meV_per_atom": 31, "magnetic_order": "antiferromagnetic"}, "notes_on_the_results": {"notes": ["It isn't an altermagnet, since an inversion takes one spin's atoms to the other's, which makes the two spins' bands the same at every k-point. Of the orders that were searched, the best altermagnet lies 185 meV per Mn higher. That compares the best order of each sort on the structure and k-points of the search's rougher runs, and so leaves out what each gains by relaxing.", "The remaining notes are on the crystal's structure and ground state.", "Calculated moments can open a gap as narrow as this crystal's in one that is really a metal, as r²SCAN's do in TaSe₂, though a real gap may also be wider."]}}